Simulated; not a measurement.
{"formula": "Ba4CoRe2O12", "space_group": "R-3m", "property": "dielectric response", "method": {"name": "r²SCAN+U (U = 2.3 eV on Co) finite displacements for the vibrations and the Born charges, by forces and Berry phases, and HSE06 perturbation theory for the electronic permittivity, at 0 K, in its magnetic order", "program": "dft", "known_error": "In our tests of this method on magnetic insulators in which HSE06 gave a value, most of them with a U, the electronic permittivity was typically 5% from the measured one (12 crystals, whose mean errors reached 10%), and the static one typically 7% (15, many measured at room temperature, whose mean errors reached 21%)."}, "notes": ["Perturbation theory here doesn't take r²SCAN with spin, so the electronic permittivity is HSE06's, on the same structure.", "The indices and the reflectance, at normal incidence, hold well below the gap and above the vibrations, and the polarisability is by Clausius and Mossotti's relation. A single permittivity is a mean over directions, and the single index and the reflectance follow from the mean electronic permittivity. The principal indices are listed lowest first, and the birefringence is their spread.", "Tensors have x along a and y in the plane of a and b, and a Born tensor is that of the atom at its site's listed position, with a row for each direction of the field. An element's sites are numbered in the structure's order.", "The listed frequencies are harmonic, at Γ and transverse, with each degenerate set given once. Stability away from Γ wasn't calculated.", "The values leave out spin–orbit coupling.", "The remaining notes are on the crystal's structure and ground state.", "In our tests on oxides, the gap in r²SCAN with a U missed measured ones by 0.5 eV on average, and was about as often too wide as too narrow.", "r²SCAN+U can choose the wrong magnetic order, or give one to a crystal that really has none."], "caution": "The crystal's structure or ground state is in some doubt; see the notes after the results.", "values": {"static_permittivity": 22.0, "electronic_permittivity": 4.57, "ionic_permittivity": 17.5, "refractive_index": 2.14, "principal_refractive_indices": [2.107, 2.153, 2.153], "birefringence": 0.045, "reflectance_below_the_gap": 0.131, "electronic_polarisability_Å3_per_formula_unit": 34.0, "static_permittivity_tensor": [[22.6, 0, 0], [0, 22.6, 0], [0, 0, 20.8]], "electronic_permittivity_tensor": [[4.63, 0, 0], [0, 4.63, 0], [0, 0, 4.44]], "born_charges_e": [{"site": "Ba1", "mean": 3.14, "tensor": [[3.14, 0, 0], [0, 3.14, 0], [0, 0, 3.15]]}, {"site": "Ba2", "mean": 2.75, "tensor": [[2.89, 0, 0], [0, 2.89, 0], [0, 0, 2.47]]}, {"site": "Co", "mean": 2.83, "tensor": [[2.93, 0, 0], [0, 2.93, 0], [0, 0, 2.64]]}, {"site": "Re", "mean": 7.27, "tensor": [[7.47, 0, 0], [0, 7.47, 0], [0, 0, 6.89]]}, {"site": "O1", "mean": -2.33, "tensor": [[-2.74, 0.66, -0.78], [0.66, -1.98, 0.45], [-1.13, 0.65, -2.25]]}, {"site": "O2", "mean": -2.54, "tensor": [[-3.06, 0.76, -0.95], [0.76, -2.19, 0.55], [-0.88, 0.51, -2.36]]}], "infrared_active_frequencies_cm-1": [92, 96, 129, 129, 162, 204, 207, 269, 319, 335, 442, 459, 567, 603, 681, 828], "permittivity_that_each_adds": [1.1, 3.27, 0.11, 4.66, 0.06, 0.34, 2.2, 0.21, 2.97, 1.26, 0.0, 0.0, 0.35, 0.45, 0.45, 0.03], "other_optical_frequencies_cm-1": [75, 88, 112, 116, 119, 127, 144, 151, 161, 249, 262, 278, 318, 427, 444, 450, 503, 668, 722, 837], "highest_polar_longitudinal_frequency_cm-1": 843}, "structure": {"cell": {"a": 5.715, "c": 27.807}, "sites": [["Ba", "6c", 0, 0, 0.131], ["Ba", "6c", 0, 0, 0.2919], ["Co", "3a", 0, 0, 0], ["Re", "6c", 0, 0, 0.4192], ["O", "18h", 0.1562, 0.8438, 0.4541], ["O", "18h", 0.1567, 0.8433, 0.6229]], "relaxed_in": "r²SCAN+U (U = 2.3 eV on Co)", "starting_structure": "a calculated one from the Materials Project"}, "ground_state": {"method": "r²SCAN+U", "program": "dft", "energy_above_hull_meV_per_atom": 0, "magnetic_order": "ferromagnetic", "kind_of_order_is_decided_in_this_method": false}, "notes_on_the_results": {"notes": ["Of the 17.5 that the ions add to the mean permittivity, 4.66 comes from the vibration at 129 cm⁻¹ (kinetic energy 55% Ba, 27% Re and 18% O), 3.27 from that at 96 cm⁻¹ (72% Ba, 16% Re and 11% O) and 2.97 from that at 319 cm⁻¹ (67% O and 31% Re). The lowest vibration that adds 0.1 or more is at 92 cm⁻¹ (90% Ba), and adds 1.10. The polar vibrations' mean frequency, weighted by what each adds and taken over inverse squares, is 141 cm⁻¹.", "The lowest optical vibration's kinetic energy is 49% Ba, 35% Re and 16% O, and the highest one's 99% O.", "The structure's symmetry forbids piezoelectricity.", "For comparison, the crystal was relaxed again and calculated wholly in PBEsol, with a U of 3.32 eV on Co. Its volume there is 2.5% smaller. Its gap on the k-mesh is then 1.46 eV. That gives a mean electronic permittivity of 5.54 and a static one of 24.4, with the lowest vibration at 74 cm⁻¹. That relaxation, and any run in PBEsol with phonons or Berry phases, count in this record's times, but not in its values.", "The remaining notes are on the crystal's structure and ground state.", "The magnetic order is undecided, since the lowest states are too close to rank with confidence.", "The gap depends on the order: in r²SCAN+U and on the same k-points, another state, with opposed spins and no net moment, has a gap that is 0.11 eV wider."]}, "run_times": {"this_property": ["r²SCAN+U finite-difference Γ-point phonons with their ground state (19 atoms, 64 k-points, spin-polarised): 5.5 min on 16 vCPUs (Intel Xeon).", "r²SCAN+U single point with Berry-phase polarisation, 16 runs (19 atoms, 5×5×5 k-mesh, spin-polarised): 12 to 56 s each on 16 vCPUs, summing to 8.2 min.", "HSE06 single point (19 atoms, 25 k-points, spin-polarised): 1.8 min on 16 vCPUs (AMD EPYC).", "HSE06 DFPT permittivity and Born charges with their ground state (19 atoms, 25 k-points, further k-points of its own for the field's response, spin-polarised): 3.3 min on 32 vCPUs (AMD EPYC).", "PBEsol+U single point, 5 runs (19 atoms, spin-polarised): from 8 s (25 k-points, light settings) to 27 s (196 k-points) on 4 vCPUs (AMD EPYC), summing to 66 s.", "PBEsol+U search for the lowest filling of the orbitals, 2 runs (19 atoms, 16 k-points, spin-polarised, light settings): 6 to 21 s each on 4 vCPUs (AMD EPYC).", "PBEsol+U relaxation (19 atoms, 32 k-points, spin-polarised, 7 steps): 24 s on 4 vCPUs (AMD EPYC).", "PBEsol+U single point with band energies, 5 runs (19 atoms, 196 k-points, spin-polarised): from 10 s (bands at 24 k-points) to 17 s (bands at 48 k-points) on 16 vCPUs (AMD EPYC), summing to 65 s.", "PBEsol+U DFPT Γ-point phonons, permittivity and Born charges with their ground state (19 atoms, 64 k-points, 128-point k-mesh for the field's response in a reduced basis, spin-polarised): 11 min on 16 vCPUs (AMD EPYC).", "Together these used 9.3 vCPU-hours."]}}